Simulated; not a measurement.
{"formula": "Ti6CP2", "space_group": "C2/m", "property": "Bader charges", "method": {"name": "r²SCAN, with Bader's analysis of the density", "program": "our DFT code", "known_error": "In our tests on over 100 crystals, our DFT code's and VASP's mean charges of an element differed by 0.01 e in the median, and by about 0.3 e at most, in perchlorates, where our DFT code's match a calculation with all the electrons."}, "notes": ["Sites are numbered by element in the order of the structure's list, and are given only where an element's atoms differ by 0.05 e or more.", "A Bader charge is not an oxidation state: in a salt it's usually smaller, and in an alloy it also counts how the atoms share the space.", "Our own script averages the atoms' charges, and gives any maximum of the density on a bond between two like atoms of a non-metal or metalloid to those atoms.", "Electrons between the atoms, as in an electride, count as an atom's unless the density has a maximum there."], "structure": {"cell": {"a": 9.884, "b": 3.282, "c": 7.811, "beta": 90.7}, "sites": [["Ti", "4i", 0.0587, 0, 0.2586], ["Ti", "4i", 0.3609, 0, 0.4534], ["Ti", "4i", 0.3651, 0, 0.0475], ["C", "2a", 0, 0, 0], ["P", "4i", 0.2444, 0, 0.7479]], "relaxed_in": "r²SCAN", "starting_structure": "a calculated one, made by putting other elements into a structure from the Materials Project or the Crystallography Open Database and relaxing it with the learned potential PET-OMat"}, "values": {"mean_charges_e": {"Ti": 1.02, "C": -2.09, "P": -2.02}, "charges_of_unlike_sites_e": {"Ti1": 1.11, "Ti2": 0.61, "Ti3": 1.35}, "mean_basin_volumes_Å3": {"Ti": 11.9, "C": 13.2, "P": 20.9}}, "ground_state": {"method": "r²SCAN", "program": "our DFT code", "energy_above_hull_meV_per_atom": 22, "magnetic_order": "none"}, "run_times": {"this_property": ["Our DFT code, r²SCAN single point with Bader charges (9 atoms, 750 k-points): 17 s on 16 vCPUs (AMD EPYC)."]}}